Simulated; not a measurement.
{"formula": "Rb3CdZn2F9", "space_group": "P-3m1", "property": "orbital make-up of the electronic states", "method": {"name": "r²SCAN, with Löwdin's projections of the states", "program": "our DFT code", "known_error": "In our tests on 61 crystals, our DFT code and VASP agreed within 0.05 eV on a centre and 1 point on a share nine times in ten, but another choice of orbitals often changes a share by 10 to 60% of itself, and typically moves a centre by 0.1 eV, or by 0.3 for an early metal's d and 0.7 for a metal's p."}, "notes": ["Our DFT code projects the states on free atoms' orbitals, made orthogonal by Löwdin's method, and our own script averages over energy, so counts and shares are approximate.", "A shell's centre is the mean energy of the middle 80% of its filled states, over all its element's atoms, and its marks are the means around their 10% and 90% points. Its count includes its share of the bonds, so a formally empty shell has one too.", "What a shell has below the lowest energy that is counted, as in the 2s bands of N, O and F, is left out, so its count can be short.", "In our tests against measurement (in arXiv:1505.05245 and arXiv:2007.11150), r²SCAN put the d states of Zn and Cd 1.6 to 3.2 eV too high.", "Energies are from the valence-band top, and states are counted down to −12 eV, or −17 for Rb 4p, Cd 4d and Zn 3d. A shell may have gaps between its marks, so its centre is a mean and needn't be a level. Weight in a distant band can pull a mark far out, and the centre too.", "The shares of the highest filled and the lowest empty state are means over any states that are degenerate with them. Those within 0.3 eV can differ, since a flatter band nearby can outweigh that state.", "These states are calculated without spin–orbit coupling, which would split Rb 4p.", "The remaining notes are on the crystal's structure and ground state.", "The gap of a halide in r²SCAN is typically 25 to 35% too narrow, by our tests."], "caution": "Some of these results are doubtful; see the notes after them.", "structure": {"cell": {"a": 5.939, "c": 7.294}, "sites": [["Rb", "1a", 0, 0, 0], ["Rb", "2d", "1/3", "2/3", 0.3316], ["Cd", "1b", 0, 0, 0.5], ["Zn", "2d", "1/3", "2/3", 0.8436], ["F", "3e", 0.5, 0, 0], ["F", "6i", 0.1742, 0.8258, 0.6788]], "relaxed_in": "r²SCAN", "starting_structure": "a calculated one from the Alexandria database"}, "values": {"filled_shells": {"Rb 4p": {"electrons_per_atom": 6.0, "centre_eV": -7.85, "lower_mark_eV": -8.0, "upper_mark_eV": -7.4}, "Cd 4d": {"electrons_per_atom": 9.9, "centre_eV": -5.62, "lower_mark_eV": -6.3, "upper_mark_eV": -3.0}, "Zn 3d": {"electrons_per_atom": 10.0, "centre_eV": -3.17, "lower_mark_eV": -4.6, "upper_mark_eV": -1.2}, "F 2p": {"electrons_per_atom": 5.8, "centre_eV": -2.33, "lower_mark_eV": -4.7, "upper_mark_eV": -1.3}}, "shares_within_0.3_eV_of_the_valence_band_top_percent": {"F 2p": 62, "Zn 3d": 32, "Cd 4d": 5, "the rest": 1}, "shares_within_0.3_eV_of_the_conduction_band_bottom_percent": {"F 2p": 2, "the rest": 98}, "shares_of_the_highest_filled_state_percent": {"F 2p": 63, "Zn 3d": 31, "Cd 4d": 6, "the rest": 1}, "shares_of_the_lowest_empty_state_percent": {"the rest": 100}}, "ground_state": {"method": "r²SCAN", "program": "our DFT code", "energy_above_hull_meV_per_atom": 1, "magnetic_order": "none"}, "notes_on_the_results": {"notes": ["The highest energy at which Rb 4p holds most of the states is −7.57 eV, and the next band begins 1.15 eV above that.", "The rest of the states lies in shells that aren't named, such as most elements' outer s, or in no orbital, as between the atoms. At the conduction-band bottom it is so large that the named shells are a poor description. Most metals' empty p shells aren't projected on, so their neighbours' counts and shares take in part of that weight."]}, "run_times": {"this_property": ["Our DFT code, r²SCAN single point with density of states (15 atoms, 100 k-points, 968-point k-mesh for the density of states): 19 s on 16 vCPUs (Intel Xeon)."]}}